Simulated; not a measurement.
{"formula": "Hf2TiAl", "space_group": "P4/mmm", "property": "Bader charges", "method": {"name": "r²SCAN, with Bader's analysis of the density", "program": "our DFT code", "known_error": "In our tests on over 100 crystals, our DFT code's and VASP's mean charges of an element differed by 0.01 e in the median, and by about 0.3 e at most, in perchlorates, where our DFT code's match a calculation with all the electrons."}, "notes": ["A Bader charge is not an oxidation state: in a salt it's usually smaller, and in an alloy it also counts how the atoms share the space.", "Our own script averages the atoms' charges, and gives any maximum of the density on a bond between two like atoms of a non-metal or metalloid to those atoms.", "Electrons between the atoms, as in an electride, count as an atom's unless the density has a maximum there.", "The values leave out spin–orbit coupling."], "caution": "The crystal's structure or ground state is in some doubt; see the notes after the results.", "structure": {"cell": {"a": 4.266, "c": 4.169}, "sites": [["Hf", "2e", 0, 0.5, 0.5], ["Ti", "1a", 0, 0, 0], ["Al", "1c", 0.5, 0.5, 0]], "relaxed_in": "r²SCAN", "starting_structure": "a calculated one from the Alexandria database"}, "values": {"mean_charges_e": {"Hf": 0.22, "Ti": 0.6, "Al": -1.05}, "mean_basin_volumes_Å3": {"Hf": 20.0, "Ti": 14.3, "Al": 21.6}}, "ground_state": {"method": "r²SCAN", "program": "our DFT code", "energy_above_hull_meV_per_atom": 35, "magnetic_order": "antiferromagnetic", "kind_of_order_is_decided_in_this_method": false}, "notes_on_the_results": {"notes": ["The remaining notes are on the crystal's structure and ground state.", "The magnetic order is undecided, since the lowest states are too close to rank with confidence. Only some starts reach its moments, and DFT often gives such a metal moments that the real one lacks, so this one's may not be real."]}, "run_times": {"this_property": ["Our DFT code, r²SCAN single point with Bader charges (8 atoms, 1,408 k-points, spin-polarised): 59 s on 16 vCPUs (AMD EPYC)."]}}